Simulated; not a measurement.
{"step": "CH3C(C)C(C)CH* → CH3CC* + CHCC*", "face": "Ru(10-11)", "about": "Part of a network of reactions for the thermal atomic layer deposition of Ru on itself. The slab was cut from the crystal at rev-vdW-DF2's lattice (a = 2.711, c = 4.276 Å), and is 6.5 Å thick, with its lowest 50% of atoms held. In rev-vdW-DF2 its surface energy is 10% above that of the lowest face that was tried, (0001). In rev-vdW-DF2's tests of this slab with Cl, CO and an adatom, a finer k-mesh than the energies' moved an energy of adsorption by up to 0.02 eV (1.0%), a wider cell (where the site was the same) by 0.008 eV (0.4%), and more held layers by 0.09 eV (4.8%), where the percentages are of those energies' mean size.", "method": "Plane-wave PAW DFT in our DFT code. rev-vdW-DF2 made the structures and vibrations, from starts that learned potentials proposed, and r²SCAN+rVV10, optB88-vdW and RPBE are single points on those structures. optB88-vdW is close kin to rev-vdW-DF2, so their agreement shows little, and RPBE has no dispersion, so it binds large fragments too weakly. A star marks what is adsorbed. Each fragment is alone in its cell on a clean face, where a film that grows is crowded and rough. Energies are electronic, with no zero-point energy unless they say so. The slab is Ru56, with its lowest 28 atoms held, in a cell of 0.93 nm² by 22.5 Å, with a dipole correction. Its k-mesh is 2×2 shifted for structures and 3×3 for energies, which are extrapolated from a Gaussian smearing of 0.2 eV. Each energy had a search for lower electronic states. rev-vdW-DF2's also tested for a magnet, and the other methods have spin only where it found one. Wavenumbers are with the slab held still, so by the reduced mass the stretch of a bond to one of its atoms is too low, by up to about half where that atom is much the lighter. Reactants and products are each at their lowest found, and apart, from runs that aren't among those timed here. Atoms count as bonded within 1.22 times the sum of their covalent radii plus 0.1 Å, and hollows of different stacking aren't told apart.", "search": "The learned potential PET-MAD began 18 scans and 40 guesses with the bonds half made, and refined the lowest, which it also tried at 24 other places. Another learned potential climbed from 32 copies of the lowest tops. DFT tried 1 of the lowest paths, and a lower one may exist. Moves between sites and conformers are taken to be faster than the step. One calculator jumped between all these structures, which is the likely cause of any warning on its trajectory's energy.", "known_errors": ["Against 15 barriers of small molecules on Ru, Rh, Ir and NiAl, derived from measurements (three are those of functionals that match molecular beams, one of them RPBE), the mean absolute error was 0.41 eV (46% of the mean size) in rev-vdW-DF2, 0.50 (55%) in r²SCAN+rVV10, 0.35 (39%) in optB88-vdW and 0.16 (18%) in RPBE. On average rev-vdW-DF2 put the 7 from the gas 0.56 eV (77%) too low, the 5 splittings on the surface 0.29 eV (31%) too low and the 3 recombinations 0.28 eV (22%) too high. In rev-vdW-DF2, 29 differences between them of over 0.2 eV (0.87 on average) were 58% off, and 86% had the right sign. So rev-vdW-DF2 missed our pass mark (0.2 eV and 25%, with differences under 50% off and 85% right in sign). RPBE met it. Trends between faces are barely tested. No measured case had a halogen, a precursor or a large ligand, or was on Mo or a silicide.", "A random 162 steps were searched again on PET-MAD alone, about three times as hard and from another seed. In rev-vdW-DF2 its top was over 0.1 eV lower (about 14% of a typical barrier) in 24, and that much higher in 11. Only 10 of the lower ones were converged saddles that lead to the products, and those were at most 0.5 eV lower.", "As a test of the program alone, VASP made r²SCAN+rVV10 single points on the same structures for 1099 steps of smaller fragments without spin. Its barriers differed from our DFT code's by a mean 0.004 eV (0.6% of their mean size), and by at most 0.03."], "outcome": "The top is a saddle that was converged on DFT's forces, with a negative curvature along its mode. DFT relaxations from its two sides gave the structures before and after it. Those could stop at 0.05 eV/Å, so either may be a shelf and no true minimum.", "top_above_the_reactants_eV": {"rev-vdW-DF2": 0.82, "r²SCAN+rVV10": 0.83, "optB88-vdW": 0.81, "RPBE": 0.81, "range": "0.02 eV, 2% of their mean size (0.02 eV without RPBE)"}, "reaction_energy_eV": {"rev-vdW-DF2": -0.35, "r²SCAN+rVV10": -0.44, "optB88-vdW": -0.39, "RPBE": -0.49, "range": "0.14 eV, 34% of their mean size (0.09 eV without RPBE)", "signs": "agree"}, "rates": {"about": "By transition-state theory, at kT/h over the highest in free energy of the top and the two sides, with no tunnelling, diffusion or count of equivalent paths. Where two fragments meet, a constant is per site, and is to be multiplied by both coverages. The adsorbate's atoms vibrate harmonically on a rigid slab, with imaginary modes and those under 50 cm⁻¹ raised to that, which understates the entropy of what is loosely bound.", "°C": [200, 300, 400], "forward": {"rev-vdW-DF2_zero_point_change_to_the_top_eV": -0.07, "rev-vdW-DF2_prefactor_over_the_top_at_300_°C_per_s": "1.5e+13", "log10_rate_constant_per_s": {"rev-vdW-DF2": [5.1, 6.6, 7.6], "r²SCAN+rVV10": [4.9, 6.4, 7.5], "optB88-vdW": [5.2, 6.6, 7.7], "RPBE": [5.2, 6.6, 7.7], "range": [0.3, 0.2, 0.2], "range_without_RPBE": [0.3, 0.2, 0.2]}}, "backward": {"rev-vdW-DF2_zero_point_change_to_the_top_eV": 0.0, "rev-vdW-DF2_prefactor_over_the_top_at_300_°C_per_s": "2.0e+12", "log10_rate_constant_per_s": {"rev-vdW-DF2": [-0.1, 2.1, 3.6], "r²SCAN+rVV10": [-1.2, 1.2, 2.8], "optB88-vdW": [-0.4, 1.8, 3.3], "RPBE": [-1.6, 0.9, 2.5], "range": [1.5, 1.2, 1.1], "range_without_RPBE": [1.1, 0.9, 0.8]}}}, "in_rev-vdW-DF2": {"apart": {"CH3C(C)C(C)CH*": "C to 4 Ru (×2); C to 1 Ru (×2); C to 2 Ru", "CH3CC*": "C to 4 Ru; C to 2 Ru", "CHCC*": "C to 4 Ru; C to 2 Ru (×2)"}, "along_the_path": {"before": {"eV_against_the_top_on_the_structures_mesh": -0.82, "parting_C2–C5_Å": 1.48, "bonded": "C to 4 Ru (×2); C to 1 Ru (×2); C to 2 Ru"}, "top": {"eV_against_the_top_on_the_structures_mesh": 0.0, "parting_C2–C5_Å": 2.0, "bonded": "C to 3 Ru; C to 2 Ru (×2); C to 1 Ru; C to 4 Ru"}, "after": {"eV_against_the_top_on_the_structures_mesh": -0.86, "parting_C2–C5_Å": 2.91, "bonded": "C to 4 Ru (×2); C to 2 Ru (×3)"}}, "at_the_top": {"bonds_to_the_slab_Å": {"C1–Ru(s)": [1.99, 2.04, 2.37], "C2–Ru(s)": [2.16, 2.32], "C3–Ru(s)": [2.06, 2.16], "C5–Ru(s)": [2.1], "C6–Ru(s)": [2.11, 2.12, 2.23, 2.25]}, "own_bonds_Å": {"C1–C2": 1.4, "C2–C3": 1.44, "C5–C6": 1.39, "C5–C7": 1.49}, "bader_charge_e": -1.41, "bader_charges_e": {"C1": -0.43, "C2": -0.21, "C3": -0.32, "C5": -0.18, "C6": -0.5, "C7": 0.06}, "work_function_eV": {"clean": 5.2, "with_it": 4.58}, "d_band_centre_of_the_bonded_atoms_when_clean_eV": -1.38, "largest_move_of_a_slab_atom_Å": 0.1, "wavenumbers_cm-1": "512i 126 147 193 239 285 295 352 364 418 457 475 502 514 537 667 876 937 983 1002 1027 1297 1340 1385 1411 1414 2923 2984 3005 3013", "structure_Å": "C1 0.00 0.00 1.00; C2 1.29 0.28 1.48; C3 2.49 -0.50 1.58; H4 2.75 -1.09 2.47; C5 1.32 2.27 1.68; C6 0.25 2.80 0.98; C7 2.05 2.56 2.95; H8 1.42 2.28 3.81; H9 2.99 2.00 3.00; H10 2.27 3.64 3.02; Ru(s) 1.57 -1.28 -0.22; Ru(s) -1.13 -1.33 0.06; Ru(s) -1.11 1.44 0.08; Ru(s) 1.59 1.53 -0.26; Ru(s) 3.80 0.09 0.09; Ru(s) 1.54 4.16 -0.26; Ru(s) -1.11 4.15 0.07"}}, "run_times": ["a search for a fragment's poses with the learned potential PET-MAD (66 atoms): 452 s on 16 vCPUs (Intel Xeon).", "a search for a step's saddles with the learned potential PET-MAD (66 atoms): 269 s on 16 vCPUs (AMD EPYC).", "rev-vdW-DF2 search for a saddle and its ends in our DFT code, with the learned potential PET-MAD choosing the steps (66 atoms): 195 s on 16 vCPUs (AMD EPYC).", "rev-vdW-DF2 relaxation of a slab in our DFT code (56 atoms): 27 s on 16 vCPUs (AMD EPYC).", "rev-vdW-DF2 single point on a slab in our DFT code, with a search for lower electronic states, 3 runs (56 to 66 atoms): 19 to 260 s each on 16 vCPUs (AMD EPYC, Intel Xeon).", "r²SCAN+rVV10 single point on a slab in our DFT code, with a search for lower electronic states, 2 runs (56 to 66 atoms): 134 to 144 s each on 16 vCPUs (AMD EPYC).", "optB88-vdW single point on a slab in our DFT code, with a search for lower electronic states, 2 runs (56 to 66 atoms): 45 to 150 s each on 16 vCPUs (AMD EPYC, Intel Xeon).", "RPBE single point on a slab in our DFT code, with a search for lower electronic states, 2 runs (56 to 66 atoms): 40 to 65 s each on 16 vCPUs (AMD EPYC, Intel Xeon).", "searches for saddles and their ends with a learned potential, and not DFT (66 atoms): 17 s on one shared H100.", "rev-vdW-DF2 force constants of an adsorbate by finite differences in our DFT code, 2 runs (66 atoms): 337 to 459 s each on 16 vCPUs (AMD EPYC, Intel Xeon)."]}